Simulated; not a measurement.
{"formula": "Pd3Pt4Zn2", "space_group": "C2/m", "property": "plasma frequency and Fermi velocity", "method": {"name": "r²SCAN", "program": "The DFT code and BoltzTraP2 26.3.1", "known_error": "In our tests on 28 metals, its plasma frequencies missed the measured ones by 13% in the median and were mostly too high, most of all in the magnets Fe and FeSn, at 1.7 and 2.6 times the measured."}, "notes": ["BoltzTraP2 interpolated the bands from 1224 irreducible k-points. The sums over the Fermi surface are at 300 K, without spin–orbit coupling. The plasma frequency is Drude's, unscreened. All electrons are taken to have one mean free path λ, which isn't calculated. Correlations that make electrons heavier are left out."], "structure": {"cell": {"a": 14.357, "b": 2.769, "c": 7.356, "beta": 114.65}, "sites": [["Pd", "2a", 0, 0, 0], ["Pd", "4i", 0.1572, 0, 0.7014], ["Pt", "4i", 0.182, 0, 0.3307], ["Pt", "4i", 0.4839, 0, 0.6668], ["Zn", "4i", 0.34, 0, 0.9941]], "relaxed_in": "r²SCAN", "starting_structure": "a calculated one from the Alexandria database"}, "values": {"plasma_frequency_eV": 5.44, "rms_fermi_velocity_1e5_m_per_s": 4.55, "resistivity_times_mean_free_path_1e-16_ohm_m2": 8.38, "lowest_plasma_frequency_eV": 3.68, "highest_plasma_frequency_eV": 6.67, "resistivity_times_mean_free_path_along_best_axis_1e-16_ohm_m2": 5.73, "resistivity_times_mean_free_path_along_worst_axis_1e-16_ohm_m2": 16.9}, "ground_state": {"method": "r²SCAN", "program": "dft", "energy_above_hull_meV_per_atom": 49, "magnetic_order": "none"}, "notes_on_the_results": {"notes": ["The plasma frequency is 6.67 eV along b, 5.54 at 7° from a and 3.68 at 7° from the normal to the ab plane, with a root mean square of 5.44. On their own k-mesh, these sums have 0.81 states per eV and atom at the Fermi level.", "The resistivity times λ is 5.73 × 10⁻¹⁶ Ω m² along b, 8.06 at 7° from a and 16.9 at 7° from the normal to the ab plane, with a harmonic mean of 8.38."]}, "run_times": {"this_property": ["r²SCAN single point with band energies, 6 runs (9 atoms, 405 k-points): from 12 s (bands at 176 k-points) to 22 s (bands at 612 k-points) on 16 vCPUs (AMD EPYC), summing to 1.8 min.", "BoltzTraP2, band interpolation and Boltzmann transport, 3 runs (9 atoms, 11 bands): from 10 s (176 irreducible k-points) to 22 s (1,224 irreducible k-points) on 4 vCPUs (Intel Xeon), summing to 43 s.", "Together these used 31 vCPU-minutes."]}}